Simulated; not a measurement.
{"formula": "Cu2ZnSiS4", "space_group": "Pc", "property": "Seebeck coefficient against doping and temperature", "of": {"carriers": "electrons"}, "method": {"name": "Boltzmann equation at a constant relaxation time, on r²SCAN's bands with spin–orbit coupling", "program": "The DFT code and BoltzTraP2 26.3.1"}, "notes": ["BoltzTraP2 interpolated the bands from 170 k-points that symmetry leaves distinct, and misses further points near the edges by about 2 meV.", "Each mass is that of one parabolic band with as many electrons and the same conductivity or Seebeck coefficient.", "The values without an axis are for grains of all orientations side by side. In so low a symmetry the axes are the conductivity's principal ones, which are found anew at each doping and temperature.", "While one sign of carrier conducts, the coefficient depends on how the relaxation time changes with energy, and not on its length. The second set of values has scattering in proportion to the density of states, which in doped crystals missed measurements by more, nearly always falling short, and sometimes had the wrong sign.", "Doping only moves the Fermi level in the static crystal's bands, which is crude at 10²¹ per cm³. Phonon drag and polarons are left out, and whether the crystal can be so doped or so heated isn't calculated.", "The remaining notes are on the crystal's structure and ground state.", "r²SCAN puts Cu's and Ag's filled d levels too high, so such a compound's gap is typically 0.6 to 1.1 eV too narrow, and can close."], "caution": "Some of these results are doubtful; see the notes after them.", "values": {"net_doping_per_cm3": [1e+18, 1e+19, 1e+20, 1e+21], "seebeck_coefficient_microvolt_per_K": {"300 K": [-314, -140, -94, -47], "600 K": [-466, -284, -176, -89], "900 K": [-600, -407, -247, -122]}, "seebeck_coefficient_with_scattering_by_density_of_states_microvolt_per_K": {"300 K": [-259, -90, 42, -12], "600 K": [-355, -166, -11, 5], "900 K": [-442, -247, -72, 11]}, "seebeck_coefficient_by_axis_microvolt_per_K": {"best conducting": {"300 K": [-314, -140, -107, -54], "600 K": [-472, -291, -196, -100], "900 K": [-626, -433, -269, -134]}, "second": {"300 K": [-316, -144, -103, -39], "600 K": [-485, -304, -182, -76], "900 K": [-601, -408, -244, -106]}, "third": {"300 K": [-312, -136, -56, -43], "600 K": [-433, -247, -124, -87], "900 K": [-550, -358, -201, -121]}}, "conductivity_over_relaxation_time_1e18_per_ohm_m_s": {"300 K": [0.11, 1.1, 7.5, 40], "600 K": [0.087, 0.83, 6.2, 37], "900 K": [0.059, 0.57, 4.9, 33]}, "conductivity_over_relaxation_time_by_axis_1e18_per_ohm_m_s": {"best conducting": {"300 K": [0.12, 1.2, 8.8, 56], "600 K": [0.097, 0.92, 7.6, 53], "900 K": [0.071, 0.7, 6.4, 48]}, "second": {"300 K": [0.11, 1.1, 8.6, 50], "600 K": [0.095, 0.91, 7.2, 43], "900 K": [0.067, 0.65, 5.7, 37]}, "third": {"300 K": [0.099, 0.94, 5.2, 14], "600 K": [0.069, 0.64, 3.9, 14], "900 K": [0.038, 0.37, 2.8, 14]}}, "fermi_level_above_the_conduction_band_bottom_eV": {"300 K": [-0.03, 0.06, 0.21, 0.37], "600 K": [-0.13, 0.0, 0.16, 0.35], "900 K": [-0.29, -0.11, 0.09, 0.32]}, "conductivity_mass_in_electron_masses": {"300 K": [0.25, 0.26, 0.37, 0.71], "600 K": [0.32, 0.34, 0.45, 0.77], "900 K": [0.48, 0.49, 0.57, 0.85]}, "seebeck_mass_in_electron_masses": {"300 K": [0.24, 0.26, 0.72, 1.6], "600 K": [0.4, 0.45, 0.83, 1.6], "900 K": [0.76, 0.79, 1.0, 1.5]}, "highest_power_factor_over_relaxation_time_1e10_W_per_m_K2_s": {"300 K": 12, "600 K": 31, "900 K": 50}, "doping_at_that_power_factor_per_cm3": {"300 K": 4e+20, "600 K": 6e+20, "900 K": 7e+20}, "seebeck_coefficient_at_that_power_factor_microvolt_per_K": {"300 K": -74, "600 K": -114, "900 K": -140}, "with_a_coefficient_of_at_least_100_microvolt_per_K": {"highest_power_factor_over_relaxation_time_1e10_W_per_m_K2_s": {"300 K": 2.3}, "doping_at_that_power_factor_per_cm3": {"300 K": 2e+19}, "seebeck_coefficient_at_that_power_factor_microvolt_per_K": {"300 K": -101}}, "gap_of_these_bands_eV": 2.12}, "structure": {"cell": {"a": 6.112, "b": 6.368, "c": 9.575, "beta": 129.64}, "sites": [["Cu", "2a", 0, 0.1542, 0], ["Cu", "2a", 0.2458, 0.329, 0.7508], ["Zn", "2a", 0.747, 0.3254, 0.2467], ["Si", "2a", 0.5033, 0.1732, 0.499], ["S", "2a", 0.1566, 0.175, 0.5034], ["S", "2a", 0.3762, 0.3297, 0.2586], ["S", "2a", 0.6209, 0.1424, 0.9947], ["S", "2a", 0.8625, 0.3263, 0.7397]], "relaxed_in": "r²SCAN", "starting_structure": "a calculated one from the Materials Project"}, "ground_state": {"method": "r²SCAN", "program": "dft", "energy_above_hull_meV_per_atom": 0, "magnetic_order": "none"}, "notes_on_the_results": {"notes": ["The bands have a gap of 2.12 eV, against a gap of 2.13 eV without spin–orbit coupling.", "Within 0.3 eV of their bottom, the conduction bands have minima at Γ (one valley) and at a point near k = (0.38, 0, −0.4) (2 valleys, 0.19 eV higher). Here k is in the reciprocal axes of the conventional cell. Valleys with a barrier of under 15 meV between them count as one.", "The highest power factor is sought among the dopings of 10¹⁷ to 10²¹ per cm³ that give the coefficient the carriers' own sign, and leave the Fermi level within 0.5 eV of the gap. At 300 K its coefficient is under 100 μV/K in size, so the carriers' own conduction of heat would leave a poor thermoelectric."], "on_the_method": {"known_error": "In our only tests with gaps over 1 eV in r²SCAN, on three oxides and TiCoSb, whose gaps reach 2.2 eV, it fell short of all 14 measured coefficients, typically by a third."}}, "run_times": {"this_property": ["r²SCAN+SOC single point with band energies, 3 runs (16 atoms, 36 k-points): from 39 s (bands at 36 k-points) to 94 s (bands at 122 k-points) on 16 vCPUs (AMD EPYC), summing to 3.0 min.", "BoltzTraP2, band interpolation and Boltzmann transport (16 atoms, 34 bands, 170 irreducible k-points): 9 s on 4 vCPUs (AMD EPYC).", "BoltzTraP2, band interpolation and search for valleys (16 atoms, 34 bands, 170 irreducible k-points): 4 s on 4 vCPUs (AMD EPYC).", "Together these used 49 vCPU-minutes."]}}